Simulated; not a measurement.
{"property": "formation energy and charge levels of a defect in a 2D semiconductor or insulator", "host": "monolayer GaS (GaSe type)", "formula": "GaS", "defect": "B on a site of S", "symbol": "B_S", "series": ["Atoms on a site of S, in monolayer GaS, with what is put in changing", "Monolayers with B on the site of an anion, with the host changing"], "method": "Plane-wave PAW DFT in our DFT code, on a free-standing monolayer that repeats only in its plane, with no symmetry and no vibrations. r²SCAN+rVV10 made 72 rough relaxations in a cell of 48 sites at one k-point, from different sites, remade bonds, random moves and net spins, and from the lowest neutral shapes among 120 relaxations in a learned potential. The search had no starts from the learned potential PET-MAD. In 3,051 other cases its starts gave a neutral form over 0.1 eV (4% of a typical gap) below the other first starts' in 1.0%, and such a form of another defect in 2.4%. That test covered only neutral states. r²SCAN+rVV10 relaxed the lowest few at each charge in the main cell of 144 sites at Γ, and HSE06, which has no dispersion here, relaxed the lowest few of those, and each charge's shape at the next. r²SCAN+rVV10 also tried HSE06's lowest. rev-vdW-DF2 relaxed only r²SCAN+rVV10's lowest, or failing that HSE06's. Each of these three functionals has its own lattice, which is held. Forces were brought under 0.025 eV/Å. The charges from −2 to +2 were tried. The screened hybrid is a single point on HSE06's structure. It is r²SCAN with a share of exact exchange that follows the sheet's calculated screening, from 15% at short range to 100% at long range. Spin–orbit coupling is only in the values that name it, which are single points with any moment along the normal. Each listed charge's lowest state in the main cell was tested by our DFT code's search for lower electronic states. A charged cell is corrected to a lone defect by our own form of the dielectric-slab correction (after Komsa and others, Phys. Rev. X 4, 031044), with r²SCAN+rVV10's static polarisabilities and the far atoms' potentials.", "lab_check_and_known_error": "This kind missed its lab check for levels, sites and ionisation energies, and passed it for the type of doping. The levels were measured by tunnelling in Mo and W dichalcogenides on substrates, while these sheets are free, and are themselves uncertain by 0.1 to 0.35 eV. With spin–orbit shifts added, HSE06's one-electron levels missed 21 measured depths by 0.30 eV on average (14% of the gap, against a mark of 10%), mostly by being shallower, and ordered 87% of clearly different pairs rightly. Its charge transition levels missed 12 by 0.29 eV (15%), the screened hybrid's by 0.27 (14%), and both ordered only 55% rightly. HSE06 had the measured type of doping in 24 of 26 cases, and the site, shape or spin in 10 of 14, some of them measured on thicker crystals, and two hosts' ionisation energies missed by 3% on average. Before doubtful measurements were set aside those were 25 of 29, 10 of 15 and, for three hosts, 6%. No formation energy was checked against a measurement. In r²SCAN+rVV10, and mostly in Mo and W dichalcogenides, a cell about twice as large moved formation energies and levels by 0.02 eV on average (under 1% of the mean energy or gap), though a shallow carrier's can move by 0.2. In that functional VASP repeated 49 formation energies to 0.02 eV on average (0.7% of their mean size), and 99 levels to under 0.01 eV (0.3% of the gap). In 59 cases from across this kind, a search with three times the starts found an HSE06 state that was over 0.1 eV lower (4% of a typical gap) at 10 of 195 charges, by up to 0.85 eV, though at none in a Mo or W dichalcogenide.", "definitions": "A defect counts as named while its guests stay near their sites and no other atom leaves its own by most of a bond. Other defects of the same atoms, such as swaps, weren't searched in full. Charge transition levels are thermodynamic, between the lowest shapes and spins found at each charge, and include the weakly screened energy of charging a sheet in vacuum. Of the band gaps, only the screened hybrid's and G₀W₀'s have that energy too, so a level just beyond another method's edge (a negative depth) can be inside a free sheet's gap. The screened hybrid's depths can be a few tenths of an eV too large, as its gap is mostly wider than G₀W₀'s and lacks spin–orbit coupling. A substrate or a dielectric would narrow the gap, and make donors and acceptors shallower. A carrier spreads over the cell if its mean weight on the outer half of the atoms is over 60% of that on all. A charge that is only such a carrier isn't counted, and a method that doesn't hold a charge has no value for its levels. A defect that is positive at mid-gap acts as a donor, and one that is negative as an acceptor, while a neutral one may still be a deep trap. There two charges are given where a level lies within 0.1 eV, and a neutral defect's spread carrier counts as given up. The screening length is 2π times the in-plane polarisability. One-electron levels are Kohn–Sham eigenvalues above that method's valence band, aligned by the far atoms with no charge correction. They're among the ten bands on either side of the last filled one, less those that spread over the cell. Without spin or spin–orbit coupling each holds two electrons. HSE06's solid reservoirs have r²SCAN+rVV10's cells, which are scaled to its own minimum unless they hold layers, chains or molecules. In a limit that is rich in one of the host's elements, the monolayer sets the other's, and no further compound is considered. A method in which the monolayer is unstable against its elements has no such limits. Heights count from the bent sheet, and nearest atoms are in Å from the defect's middle, with z along the normal. Moments are Hirshfeld's. A small v is a vacancy.", "notes": ["In HSE06 and r²SCAN+rVV10 neutral B_S is metastable, since the same atoms are lower as another defect, which is described at the end. No barrier between them was calculated, and no other neutral value is of that form.", "B_S(+2) is counted, in r²SCAN+rVV10 and the runs that start from it, with another shape. There: One B lies 1.81 Å inwards and 0.29 Å sideways from a site of S, with 5 Ga at 2.08 (×2), 2.17 and 2.38 (×2) Å. Of the host's atoms, these have drawn apart: Ga–Ga from 2.44 to 2.89 Å. The sheet bends by 0.3 Å across the cell.", "B_S(+1) is counted, in r²SCAN+rVV10 and the runs that start from it, with another shape. There: One B lies 1.75 Å inwards and 0.28 Å sideways from a site of S, with 5 Ga at 2.05 (×2), 2.17 and 2.37 (×2) Å. Around a taken site of S, Ga–Ga has closed from 3.58 to 3.11 Å. The sheet bends by 0.3 Å across the cell.", "In the screened hybrid the charge +2 isn't listed as stable, since it's the lowest only at Fermi levels where the perfect sheet itself traps carriers, or within 0.05 eV of those."], "host_values": {"lattice_constants_Å": {"HSE06": [3.598], "r²SCAN+rVV10": [3.577], "rev-vdW-DF2": [3.61]}, "bonds_in_HSE06_Å": {"Ga–S": [2.33], "Ga–Ga": [2.46]}, "band_gap_eV": {"HSE06": 3.24, "screened hybrid": 4.29, "r²SCAN+rVV10": 2.81, "rev-vdW-DF2": 2.43, "r²SCAN+rVV10 with spin–orbit coupling": 2.8, "G₀W₀ from r²SCAN, on HSE06's structure": 4.25}, "valence_band_from_the_vacuum_eV": {"HSE06": -6.78, "screened hybrid": -7.34, "r²SCAN+rVV10": -6.49, "rev-vdW-DF2": -6.45, "r²SCAN+rVV10 with spin–orbit coupling": -6.49}, "static_screening_length_in_r²SCAN+rVV10_Å": 32.8, "carriers_trapped_by_the_perfect_sheet": {"about": "In the same cells and methods, the sheet with no defect was searched for a pair of holes or of electrons that traps itself, from joined atoms and broken bonds, and in HSE06 for a single carrier, from a few distortions. A positive depth means that they are lower trapped than in the band, and a negative one that the state is metastable. No barrier to trapping was calculated, and none of this was checked against a measurement.", "states": [{"carriers": "two electrons", "structure_in_HSE06": "Of the host's atoms, these have drawn together: Ga–Ga from 4.36 to 2.71 Å. Of the host's atoms, these have drawn apart: Ga–S from 2.33 to 3.26 Å and Ga–S from 2.33 to 3.27 Å.", "transition": "(0/-2)", "below_the_conduction_band_eV": {"HSE06": -0.64, "screened hybrid": -0.13, "r²SCAN+rVV10": -0.77}}, {"carriers": "a hole", "structure_in_HSE06": "No bond is made or broken. The largest moment is 0.12 μB, on Ga.", "transition": "(+1/0)", "above_the_valence_band_eV": {"HSE06": -0.27, "screened hybrid": 0.25}}, {"carriers": "two holes", "structure_in_HSE06": "Of the host's atoms, these have drawn apart: Ga–Ga from 2.46 to 4.32 Å.", "transition": "(+2/0)", "above_the_valence_band_eV": {"HSE06": -0.43, "screened hybrid": 0.01, "r²SCAN+rVV10": -0.83}}]}, "formation_energy_eV_per_formula_unit": {"HSE06": -1.55, "r²SCAN+rVV10": -1.46, "rev-vdW-DF2": -1.28}}, "formation_energy_when_neutral_eV": {"caution": "Some of these results are doubtful; see the notes after them.", "from α-B and α-S": {"HSE06": 4.62, "r²SCAN+rVV10": 4.59, "rev-vdW-DF2": 4.26}, "on the two limits": "They are lower bounds, since a guest's own compounds with the host's elements may form first, which can raise them by several eV.", "Ga-rich, with B from α-B": {"HSE06": 3.07, "r²SCAN+rVV10": 3.13, "rev-vdW-DF2": 2.98}, "S-rich, with B from α-B": {"HSE06": 4.62, "r²SCAN+rVV10": 4.59, "rev-vdW-DF2": 4.26}, "notes_on_the_results": {"caution": ["At the charge 0 the same atoms were 0.2 eV lower as another defect, in HSE06, which isn't counted."]}}, "charge_with_the_Fermi_level_at_mid_gap": {"HSE06": "-1", "screened hybrid": "-1", "r²SCAN+rVV10": "-1", "rev-vdW-DF2": "-1"}, "charges_stable_within_the_gap": {"HSE06": [1, 0, -1], "screened hybrid": [1, 0, -1]}, "charge_transition_levels": [{"transition": "(+2/+1)", "caution": "Some of these results are doubtful; see the notes after them.", "from_the_vacuum_eV": {"HSE06": -7.28, "screened hybrid": -7.33, "r²SCAN+rVV10": -7.27, "rev-vdW-DF2": -7.32, "r²SCAN+rVV10 with spin–orbit coupling": -7.27}, "above_the_valence_band_eV": {"HSE06": -0.5, "screened hybrid": 0.0, "r²SCAN+rVV10": -0.77, "rev-vdW-DF2": -0.88, "r²SCAN+rVV10 with spin–orbit coupling": -0.78}, "below_the_conduction_band_eV": {"HSE06": 3.74, "screened hybrid": 4.29, "r²SCAN+rVV10": 3.58, "rev-vdW-DF2": 3.31, "r²SCAN+rVV10 with spin–orbit coupling": 3.58}, "notes_on_the_results": {"caution": ["In HSE06 and the screened hybrid the perfect sheet's own level for trapped holes is deeper than this one or within 0.2 eV of it, so in this step the defect holds them little better, if at all. At the charge +2, r²SCAN+rVV10 has another shape or spin than HSE06, and rev-vdW-DF2 starts from that. At the charge +1, r²SCAN+rVV10 has another shape or spin than HSE06, and rev-vdW-DF2 starts from that."]}}, {"transition": "(+1/0)", "caution": "Some of these results are doubtful; see the notes after them.", "from_the_vacuum_eV": {"HSE06": -5.9, "screened hybrid": -6.04, "r²SCAN+rVV10": -5.99, "rev-vdW-DF2": -6.11, "r²SCAN+rVV10 with spin–orbit coupling": -5.99}, "above_the_valence_band_eV": {"HSE06": 0.88, "screened hybrid": 1.29, "r²SCAN+rVV10": 0.5, "rev-vdW-DF2": 0.33, "r²SCAN+rVV10 with spin–orbit coupling": 0.5}, "below_the_conduction_band_eV": {"HSE06": 2.36, "screened hybrid": 3.0, "r²SCAN+rVV10": 2.3, "rev-vdW-DF2": 2.1, "r²SCAN+rVV10 with spin–orbit coupling": 2.3}, "notes_on_the_results": {"caution": ["At the charge +1, r²SCAN+rVV10 has another shape or spin than HSE06, and rev-vdW-DF2 starts from that. At the charge 0 the same atoms were 0.2 eV lower as another defect, in HSE06, which isn't counted."]}}, {"transition": "(0/-1)", "caution": "Some of these results are doubtful; see the notes after them.", "from_the_vacuum_eV": {"HSE06": -5.35, "screened hybrid": -5.5, "r²SCAN+rVV10": -5.38, "rev-vdW-DF2": -5.41, "r²SCAN+rVV10 with spin–orbit coupling": -5.38}, "above_the_valence_band_eV": {"HSE06": 1.42, "screened hybrid": 1.84, "r²SCAN+rVV10": 1.11, "rev-vdW-DF2": 1.04, "r²SCAN+rVV10 with spin–orbit coupling": 1.11}, "below_the_conduction_band_eV": {"HSE06": 1.81, "screened hybrid": 2.46, "r²SCAN+rVV10": 1.69, "rev-vdW-DF2": 1.39, "r²SCAN+rVV10 with spin–orbit coupling": 1.69}, "notes_on_the_results": {"caution": ["At the charge 0 the same atoms were 0.2 eV lower as another defect, in HSE06, which isn't counted."]}}, {"transition": "(-1/-2)", "from_the_vacuum_eV": {"HSE06": -2.92, "screened hybrid": -3.01, "r²SCAN+rVV10": -3.03, "rev-vdW-DF2": -3.18, "r²SCAN+rVV10 with spin–orbit coupling": -3.03}, "above_the_valence_band_eV": {"HSE06": 3.85, "screened hybrid": 4.32, "r²SCAN+rVV10": 3.46, "rev-vdW-DF2": 3.27, "r²SCAN+rVV10 with spin–orbit coupling": 3.46}, "below_the_conduction_band_eV": {"HSE06": -0.61, "screened hybrid": -0.03, "r²SCAN+rVV10": -0.66, "rev-vdW-DF2": -0.84, "r²SCAN+rVV10 with spin–orbit coupling": -0.66}, "notes_on_the_results": {"caution": ["In HSE06 and the screened hybrid the perfect sheet's own level for trapped electrons is deeper than this one or within 0.2 eV of it, so in this step the defect holds them little better, if at all."]}}], "agreement_of_the_methods": "HSE06, r²SCAN+rVV10 and rev-vdW-DF2 agree on the sign of the formation energy from the elements, and span 0.36 eV, or 8% of the largest. HSE06, screened hybrid, r²SCAN+rVV10 and rev-vdW-DF2 agree on its charge at mid-gap. From the vacuum, the 4 functionals' (+2/+1) levels span 0.06 eV, or 2% of HSE06's gap. From the vacuum, the 4 functionals' (+1/0) levels span 0.21 eV, or 6% of HSE06's gap. From the vacuum, the 4 functionals' (0/-1) levels span 0.15 eV, or 5% of HSE06's gap. From the vacuum, the 4 functionals' (-1/-2) levels span 0.26 eV, or 8% of HSE06's gap.", "states": [{"charge": 2, "method": "HSE06", "net_spin_μB": 1, "structure": "One Ga lies 1.04 Å outwards and 0.08 Å sideways from a site of Ga, with 3 S at 2.20 (×2) and 2.22 Å. From it, that site's other neighbours are 1 Ga at 3.65 Å. One B lies 1.61 Å inwards and 0.41 Å sideways from a site of S, with 4 Ga at 2.04, 2.06, 2.13 and 2.17 Å. Those two sites are 4.10 Å apart. Of the host's atoms, these have drawn apart: Ga–Ga from 2.46 to 3.05 Å. The sheet bends by 0.3 Å across the cell.", "largest_moments_μB": ["Ga 0.23", "Ga 0.19", "S 0.12", "B 0.11", "S 0.10"], "Bader_charges_e": ["Ga +1.30", "B -0.79"], "one_electron_levels_in_the_gap_eV": {"HSE06": ["2.32: up, empty, 62% on Ga, 33% on S, 5% on B", "2.81: up, empty, 58% on Ga, 41% on S", "2.94: up, empty, 64% on Ga, 33% on S", "3.07: up, empty, 61% on Ga, 38% on S", "1.14: down, empty, 52% on Ga, 37% on S, 11% on B", "2.33: down, empty, 62% on Ga, 33% on S, 5% on B", "2.82: down, empty, 58% on Ga, 41% on S", "2.95: down, empty, 64% on Ga, 34% on S", "3.08: down, empty, 61% on Ga, 38% on S"], "r²SCAN+rVV10 with spin–orbit coupling": ["0.61: empty", "1.66 (×2): empty", "2.04 (×2): empty", "2.51 (×3): empty", "2.57: empty", "2.64 (×2): empty", "2.70 (×2): empty"]}, "charge_correction_eV": 3.19, "nearest_atoms": ["Ga -1.14 0.87 -2.36", "B 0.54 -0.64 0.65", "Ga 0.61 -2.26 1.88", "Ga -1.07 0.50 1.27", "Ga 2.26 0.58 0.92", "Ga 0.56 -1.86 -1.14", "S -1.22 3.06 -2.54", "S -3.02 -0.26 -2.19", "S 0.73 -0.21 -2.89", "S 2.34 2.69 1.92", "Ga 2.46 0.91 -1.73", "S -1.16 2.70 1.91", "S 4.10 -0.19 2.10", "S -2.98 -0.23 2.27"], "next_states_found": [{"higher_by_eV": {"HSE06": 0.03}, "net_spin_μB": 1, "structure": "One B lies 1.82 Å inwards and 0.30 Å sideways from a site of S, with 5 Ga at 2.10 (×2), 2.18 and 2.40 (×2) Å. Of the host's atoms, these have drawn apart: Ga–Ga from 2.46 to 2.93 Å (×2). The sheet bends by 0.3 Å across the cell."}]}, {"charge": 1, "method": "HSE06", "net_spin_μB": 0, "structure": "One B lies 1.47 Å inwards and 0.41 Å sideways from a site of S, with 4 Ga at 2.01, 2.04, 2.13 and 2.16 Å. Of the host's atoms, these have drawn apart: Ga–Ga from 2.46 to 3.03 Å and Ga–Ga from 2.46 to 3.63 Å. The sheet bends by 0.4 Å across the cell.", "Bader_charges_e": ["B -0.80"], "one_electron_levels_in_the_gap_eV": {"HSE06": ["0.22: filled, 45% on Ga, 44% on S, 11% on B", "2.51: empty, 62% on Ga, 34% on S", "2.97: empty, 59% on Ga, 41% on S", "3.10: empty, 63% on Ga, 36% on S"], "r²SCAN+rVV10 with spin–orbit coupling": ["0.19 (×2): filled", "1.88 (×2): empty", "2.29 (×2): empty", "2.64 (×2): empty", "2.67 (×2): empty", "2.75 (×2): empty"]}, "charge_correction_eV": 0.81, "nearest_atoms": ["B -0.19 0.08 0.78", "Ga -1.59 0.90 1.96", "Ga -0.04 -1.87 1.35", "Ga 1.75 0.94 0.81", "Ga -1.19 0.69 -1.04", "S 3.59 -0.04 2.01", "S 1.85 -3.07 1.92", "S 1.98 2.91 2.12", "Ga 2.24 1.05 -1.58", "S 0.32 0.05 -2.78", "S -1.62 -3.20 2.36"], "next_states_found": [{"higher_by_eV": {"HSE06": 0.02}, "net_spin_μB": 0, "structure": "One B lies 1.76 Å inwards and 0.29 Å sideways from a site of S, with 5 Ga at 2.06 (×2), 2.19 and 2.38 (×2) Å. Around a taken site of S, Ga–Ga has closed from 3.60 to 3.12 Å. Of the host's atoms, these have drawn apart: Ga–Ga from 2.46 to 2.91 Å. The sheet bends by 0.3 Å across the cell."}]}, {"charge": 0, "method": "HSE06", "net_spin_μB": 1, "structure": "One B lies 1.43 Å inwards and 0.44 Å sideways from a site of S, with 4 Ga at 1.99, 2.12 (×2) and 2.18 Å. Of the host's atoms, these have drawn apart: Ga–Ga from 2.46 to 3.07 Å. The sheet bends by 0.3 Å across the cell.", "largest_moments_μB": ["Ga 0.21", "Ga 0.19", "B 0.16", "S 0.09", "S 0.08"], "Bader_charges_e": ["B -0.77"], "one_electron_levels_in_the_gap_eV": {"HSE06": ["0.38: up, filled, 46% on Ga, 44% on S, 10% on B", "0.54: up, filled, 47% on Ga, 35% on S, 18% on B", "0.46: down, filled, 47% on Ga, 40% on S, 13% on B", "1.65: down, empty, 52% on Ga, 32% on S, 15% on B"], "r²SCAN+rVV10 with spin–orbit coupling": ["0.35: filled", "0.45 (×2): filled", "1.14: empty"]}, "nearest_atoms": ["B 0.01 -0.22 0.85", "Ga -0.08 -1.82 2.03", "Ga -1.68 1.04 1.03", "Ga 1.67 1.10 0.86", "Ga 0.04 -1.35 -1.01", "Ga -1.75 1.32 -1.58", "S 1.73 3.17 2.06", "S -1.74 3.18 2.01", "Ga 1.92 1.42 -1.55", "S 3.49 0.27 2.16", "S 0.05 0.34 -2.62", "S -3.54 0.26 2.24"], "next_states_found": [{"higher_by_eV": {"HSE06": 0.18}, "net_spin_μB": 1, "structure": "One B lies 0.76 Å inwards and 0.05 Å sideways from a site of S, with 3 Ga at 2.05 (×2) and 2.08 Å."}]}, {"charge": -1, "method": "HSE06", "net_spin_μB": 0, "structure": "One B lies 0.60 Å inwards from a site of S, with 3 Ga at 2.04 Å.", "Bader_charges_e": ["B -0.59"], "one_electron_levels_in_the_gap_eV": {"HSE06": ["0.03 (×2): filled, 64% on S, 36% on Ga", "0.08: filled, 60% on S, 35% on Ga, 5% on B", "0.60 (×2): filled, 47% on Ga, 32% on S, 20% on B", "2.99: empty, 41% on B, 37% on Ga, 22% on S"], "r²SCAN+rVV10 with spin–orbit coupling": ["0.03 (×4): filled", "0.08 (×2): filled", "0.60 (×4): filled", "2.49 (×2): empty"]}, "charge_correction_eV": 0.77, "nearest_atoms": ["B 0.00 0.00 1.75", "Ga 0.00 -2.00 1.36", "Ga -1.73 1.00 1.36", "Ga 1.73 1.00 1.35", "Ga 0.00 -2.10 -1.14", "Ga -1.81 1.05 -1.14", "Ga 1.81 1.05 -1.14", "S -1.82 3.14 2.33", "S 1.81 -3.14 2.33", "S 3.63 0.00 2.33", "S 1.82 3.14 2.33", "S -1.81 -3.14 2.33", "S -3.63 0.00 2.33"], "next_states_found": [{"higher_by_eV": {"HSE06": 0.13}, "net_spin_μB": 0, "structure": "One B lies 1.29 Å inwards and 0.39 Å sideways from a site of S, with 4 Ga at 1.96, 2.09 (×2) and 2.20 Å. Of the host's atoms, these have drawn apart: Ga–Ga from 2.46 to 3.04 Å. The sheet bends by 0.3 Å across the cell."}]}, {"charge": -2, "method": "HSE06", "net_spin_μB": 1, "structure": "One B lies 0.32 Å inwards from a site of S, with 3 Ga at 2.01 Å.", "largest_moments_μB": ["B 0.50", "Ga 0.07", "Ga 0.07", "Ga 0.07"], "Bader_charges_e": ["B -0.70"], "one_electron_levels_in_the_gap_eV": {"HSE06": ["0.12 (×2): up, filled, 63% on S, 35% on Ga", "0.18: up, filled, 60% on S, 33% on Ga, 7% on B", "0.83 (×2): up, filled, 46% on Ga, 29% on S, 25% on B", "2.36: up, filled, 48% on B, 33% on Ga, 19% on S", "0.13 (×2): down, filled, 63% on S, 35% on Ga", "0.34: down, filled, 58% on S, 37% on Ga, 5% on B", "0.98 (×2): down, filled, 47% on Ga, 27% on S, 25% on B"], "r²SCAN+rVV10 with spin–orbit coupling": ["0.14 (×4): filled", "0.19: filled", "0.34: filled", "0.85 (×2): filled", "0.97 (×2): filled", "2.18: filled"]}, "charge_correction_eV": 3.14, "nearest_atoms": ["B 0.00 0.00 2.08", "Ga 0.00 -1.91 1.46", "Ga -1.66 0.96 1.46", "Ga 1.66 0.96 1.46", "S -1.82 3.17 2.38", "S 1.84 -3.16 2.38", "S 3.66 -0.01 2.38", "S 1.82 3.17 2.38", "S -1.84 -3.16 2.38", "S -3.66 -0.01 2.38"]}], "lowest_neutral_shapes_of_the_search": [{"method": "r²SCAN+rVV10, roughly, in the small cell", "above_the_lowest_eV": 0.0, "net_spin_μB": 1, "structure": "One B lies 1.41 Å inwards and 0.43 Å sideways from a site of S, with 4 Ga at 1.98, 2.11 (×2) and 2.19 Å. Of the host's atoms, these have drawn apart: Ga–Ga from 2.44 to 3.04 Å. The sheet bends by 0.2 Å across the cell."}, {"method": "r²SCAN+rVV10, roughly, in the small cell", "above_the_lowest_eV": 0.06, "net_spin_μB": 1, "structure": "One B lies 0.74 Å inwards and 0.05 Å sideways from a site of S, with 3 Ga at 2.04 (×2) and 2.07 Å."}], "the_same_neutral_atoms_as_another_defect": {"lower_by_eV": {"HSE06": 0.23, "r²SCAN+rVV10": 0.2}, "method": "HSE06", "net_spin_μB": 1, "structure": "One Ga lies 0.78 Å inwards and 0.37 Å sideways from a site of S, with 1 B at 2.06 Å and 2 Ga at 2.48 Å. One B lies 0.07 Å inwards and 0.31 Å sideways from a site of Ga, with 2 S at 1.95 Å and 2 Ga at 2.06 and 2.13 Å. Around a taken site of Ga, S–S has closed from 3.60 to 3.15 Å and Ga–S has closed from 4.09 to 3.50 Å (×2). Those two sites are 2.34 Å apart."}, "run_times": ["r²SCAN+rVV10 single point in our DFT code (48 atoms): 14 s on 4 vCPUs (AMD EPYC).", "r²SCAN+rVV10 rough relaxations of the search, up to eight in turn, in our DFT code, 16 runs (48 atoms): 53 to 1,028 s each on 4 vCPUs (AMD EPYC 9755).", "relaxations with a learned potential, and not DFT (48 atoms): 2 s on one shared H100.", "r²SCAN+rVV10 single point in our DFT code, 7 runs (144 atoms): 38 to 204 s each on 16 vCPUs (AMD EPYC, AMD EPYC 9755).", "r²SCAN+rVV10 relaxation in our DFT code, 12 runs (144 atoms): 131 to 475 s each on 16 vCPUs (AMD EPYC 9755, Intel Xeon 6975P-C).", "HSE06 single point in our DFT code (144 atoms): 14 s on one H200.", "HSE06 relaxation in our DFT code, 16 runs (144 atoms): 12 to 28 s each on one H100.", "r²SCAN+rVV10 search for a lower electronic state in our DFT code, 9 runs (144 atoms): 243 to 425 s each on 16 vCPUs (AMD EPYC 9755).", "HSE06 search for a lower electronic state in our DFT code, 8 runs (144 atoms): 31 to 43 s each on one H100.", "screened hybrid single point in our DFT code (144 atoms): 35 s on one H200.", "screened hybrid single point with a search for a lower electronic state in our DFT code, 5 runs (144 atoms): 46 to 109 s each on one H100.", "rev-vdW-DF2 single point in our DFT code (144 atoms): 43 s on 16 vCPUs (AMD EPYC).", "rev-vdW-DF2 relaxation with a search for a lower electronic state in our DFT code, 5 runs (144 atoms): 114 to 398 s each on 16 vCPUs (AMD EPYC 9755, Intel Xeon 6975P-C).", "r²SCAN+rVV10 spin–orbit single point in our DFT code (144 atoms): 12 s on one H200.", "r²SCAN+rVV10 spin–orbit single point with a search for a lower electronic state in our DFT code, 5 runs (144 atoms): 14 to 37 s each on one H100."]}